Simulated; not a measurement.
{"formula": "LaRu2Zn2B", "space_group": "P4/mmm", "property": "orbital make-up of the electronic states", "method": {"name": "r²SCAN, with Löwdin's projections of the states", "program": "our DFT code", "known_error": "In our tests on 61 crystals, our DFT code and VASP agreed within 0.05 eV on a centre and 1 point on a share nine times in ten, but another choice of orbitals often changes a share by 10 to 60% of itself, and typically moves a centre by 0.1 eV, or by 0.3 for an early metal's d and 0.7 for a metal's p."}, "notes": ["Our DFT code projects the states on free atoms' orbitals, made orthogonal by Löwdin's method, and our own script averages over energy, so counts and shares are approximate.", "A shell's centre is the mean energy of the middle 80% of its filled states, over all its element's atoms, and its marks are the means around their 10% and 90% points. Its count includes its share of the bonds, so a formally empty shell has one too.", "In our tests against measurement (in arXiv:1505.05245 and arXiv:2007.11150), r²SCAN put the d states of Zn and Cd 1.6 to 3.2 eV too high.", "Energies are from the Fermi level, and states are counted down to −12 eV, or −17 for La 5d, Zn 3d and B 2p. A shell may have gaps between its marks, so its centre is a mean and needn't be a level. Weight in a distant band can pull a mark far out, and the centre too.", "Densities of states are of both spins, and are converged to about 5%, except beside narrow peaks and in dips. Those at the Fermi level are averaged over about 0.1 eV, so beside a steep edge they take in its tail.", "The rest of the states lies in shells that aren't named, such as most elements' outer s, or in no orbital, as between the atoms. Most metals' empty p shells aren't projected on, so their neighbours' counts and shares take in part of that weight.", "The d shell of La is wide enough to take in part of the neighbours' states, so its weight in the filled states and at the Fermi level can be too high.", "The f shell of La is empty in the free atom, so its count is mixed in from other states, and its weight in the filled states and at the Fermi level depends much on the projection."], "values": {"filled_shells": {"La 5d": {"electrons_per_atom": 2.3, "centre_eV": -2.46, "lower_mark_eV": -6.3, "upper_mark_eV": -0.5}, "La 4f": {"electrons_per_atom": 0.2, "centre_eV": -1.58, "lower_mark_eV": -5.1, "upper_mark_eV": -0.2}, "Ru 4d": {"electrons_per_atom": 7.5, "centre_eV": -2.15, "lower_mark_eV": -5.1, "upper_mark_eV": -0.5}, "Zn 3d": {"electrons_per_atom": 9.9, "centre_eV": -6.97, "lower_mark_eV": -7.3, "upper_mark_eV": -6.6}, "B 2p": {"electrons_per_atom": 2.4, "centre_eV": -3.32, "lower_mark_eV": -6.2, "upper_mark_eV": -1.1}}, "states_at_the_fermi_level_per_eV_per_atom": 0.44, "mean_states_per_eV_per_atom_in_ranges_from_the_fermi_level": {"−1.5 to 0 eV": 0.85, "−0.3 to 0 eV": 0.63, "0 to 0.3 eV": 0.35, "0 to 1.5 eV": 0.4}, "shares_at_the_fermi_level_percent": {"Ru 4d": 59, "La 5d": 14, "B 2p": 5, "La 4f": 3, "Zn 3d": 1, "the rest": 17}, "states_at_the_fermi_level_per_eV_per_atom_of_its_element": {"La 5d": 0.38, "La 4f": 0.078, "Ru 4d": 0.77, "Zn 3d": 0.016, "B 2p": 0.12}}, "structure": {"cell": {"a": 4.203, "c": 5.55}, "sites": [["La", "1a", 0, 0, 0], ["Ru", "2e", 0, 0.5, 0.5], ["Zn", "2h", 0.5, 0.5, 0.2355], ["B", "1b", 0, 0, 0.5]], "relaxed_in": "r²SCAN", "starting_structure": "a calculated one, made by putting other elements into a structure from the Materials Project or the Crystallography Open Database and relaxing it with the learned potential PET-OMat"}, "ground_state": {"method": "r²SCAN", "program": "our DFT code", "energy_above_hull_meV_per_atom": 0, "magnetic_order": "none"}, "notes_on_the_results": {"notes": ["Within 1.5 eV of the Fermi level the density of states, per eV and atom and averaged over about 0.1 eV, is highest (0.98) at −0.85 eV. It stays above half of that from −2.53 to −0.08 eV, which reaches beyond those 1.5 eV. Within 1.5 eV of the Fermi level it is lowest (0.26) at +1.05 eV."]}, "run_times": {"this_property": ["Our DFT code, r²SCAN single point with density of states (6 atoms, 567 k-points, 3,072-point k-mesh for the density of states): 30 s on 4 vCPUs (AMD EPYC)."]}}